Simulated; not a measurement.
{"series": "Ions by the loss of X from SnX3, in the gas", "what_changes": "the ligand X", "about": "These values are gathered from the members' own records, and the series may have further members that aren't given here. A pair of members is compared in the methods that have both. The methods disagree on it if two put it in opposite orders, each by more than any stated margin, and it's otherwise too close to tell if one is within that margin. Signs are counted likewise. A percentage is null where the mean size is within the margin. Agreement between methods doesn't show that they're right.", "quantities": [{"quantity": "the threshold at 0 K of dissociative attachment, with the electron on what is lost, in eV", "methods_and_checks": ["A threshold is the least energy that an electron has to bring for the parts at rest, with no barrier or resonance calculated, and a negative one means that the step gives out energy. Single points in PySCF, in a triple-zeta basis with diffuse functions (quadruple zeta for CCSD(T)), on ωB97X-D3(BJ) structures, with a shared spin–orbit shift and, unless the value is vertical, zero-point energy. A member may never have been made. Each ion has the lowest form that any start reached. Other isomers weren't searched for, and may lie lower. Thresholds of attachment aren't checked against measurements."], "members": [{"member": "e⁻ + SnH3 → SnH2 + H⁻ (X = H)", "ωB97M-V": 1.27, "PBE0-D3(BJ)": 1.45, "r²SCAN-D4": 1.48, "B2GP-PLYP-D3(BJ)": 1.43, "CCSD(T)": 1.29}, {"member": "e⁻ + SnMe3 → SnMe2 + CH3⁻ (X = Me)", "ωB97M-V": 1.61, "PBE0-D3(BJ)": 1.76, "r²SCAN-D4": 1.74, "B2GP-PLYP-D3(BJ)": 1.62, "CCSD(T)": 1.58}, {"member": "e⁻ + SnEt3 → SnEt2 + C2H5⁻ (X = Et)", "ωB97M-V": 1.77, "PBE0-D3(BJ)": 1.91, "r²SCAN-D4": 1.89, "B2GP-PLYP-D3(BJ)": 1.81, "CCSD(T)": 1.77}, {"member": "e⁻ + Sn(vinyl)3 → Sn(vinyl)2 + C2H3⁻ (X = vinyl, vinyl)", "ωB97M-V": 1.15, "PBE0-D3(BJ)": 1.33, "r²SCAN-D4": 1.33, "B2GP-PLYP-D3(BJ)": 1.2, "CCSD(T)": 1.2}, {"member": "e⁻ + Sn(SiH3)3 → Sn(SiH3)2 + SiH3⁻ (X = SiH3, silyl)", "ωB97M-V": 0.54, "PBE0-D3(BJ)": 0.69, "r²SCAN-D4": 0.71, "B2GP-PLYP-D3(BJ)": 0.74, "CCSD(T)": 0.58}, {"member": "e⁻ + SnF3 → SnF2 + F⁻ (X = F)", "ωB97M-V": -0.77, "PBE0-D3(BJ)": -0.66, "r²SCAN-D4": -0.5, "B2GP-PLYP-D3(BJ)": -0.88, "CCSD(T)": -0.78}, {"member": "e⁻ + SnCl3 → SnCl2 + Cl⁻ (X = Cl)", "ωB97M-V": -1.74, "PBE0-D3(BJ)": -1.61, "r²SCAN-D4": -1.56, "B2GP-PLYP-D3(BJ)": -1.77, "CCSD(T)": -1.76}, {"member": "e⁻ + SnBr3 → SnBr2 + Br⁻ (X = Br)", "ωB97M-V": -1.85, "PBE0-D3(BJ)": -1.72, "r²SCAN-D4": -1.69, "B2GP-PLYP-D3(BJ)": -1.85, "CCSD(T)": -1.9}, {"member": "e⁻ + SnI3 → SnI2 + I⁻ (X = I)", "ωB97M-V": -1.97, "PBE0-D3(BJ)": -1.82, "r²SCAN-D4": -1.83, "B2GP-PLYP-D3(BJ)": -1.88, "CCSD(T)": -1.99}, {"member": "e⁻ + Sn(NH2)3 → Sn(NH2)2 + NH2⁻ (X = NH2, amido)", "ωB97M-V": 0.55, "PBE0-D3(BJ)": 0.72, "r²SCAN-D4": 0.74, "B2GP-PLYP-D3(BJ)": 0.51, "CCSD(T)": 0.49}, {"member": "e⁻ + Sn(NMe2)3 → Sn(NMe2)2 + NMe2⁻ (X = NMe2, dimethylamido)", "ωB97M-V": 0.31, "PBE0-D3(BJ)": 0.41, "r²SCAN-D4": 0.42, "B2GP-PLYP-D3(BJ)": 0.32}, {"member": "e⁻ + Sn(NEtMe)3 → Sn(NEtMe)2 + NEtMe⁻ (X = NEtMe, ethylmethylamido)", "ωB97M-V": 0.18, "PBE0-D3(BJ)": 0.27, "r²SCAN-D4": 0.26, "B2GP-PLYP-D3(BJ)": 0.16}, {"member": "e⁻ + Sn(OH)3 → Sn(OH)2 + OH⁻ (X = OH, hydroxo)", "ωB97M-V": 0.06, "PBE0-D3(BJ)": 0.2, "r²SCAN-D4": 0.26, "B2GP-PLYP-D3(BJ)": -0.04, "CCSD(T)": -0.01}, {"member": "e⁻ + Sn(OMe)3 → Sn(OMe)2 + OCH3⁻ (X = OMe, methoxo)", "ωB97M-V": -0.32, "PBE0-D3(BJ)": -0.25, "r²SCAN-D4": -0.15, "B2GP-PLYP-D3(BJ)": -0.35, "CCSD(T)": -0.31}, {"member": "e⁻ + Sn(OtBu)3 → Sn(OtBu)2 + OtBu⁻ (X = OtBu, tert-butoxo)", "ωB97M-V": -0.31, "PBE0-D3(BJ)": -0.26, "r²SCAN-D4": -0.2, "B2GP-PLYP-D3(BJ)": -0.36}, {"member": "e⁻ + Sn(SH)3 → Sn(SH)2 + SH⁻ (X = SH, sulfanyl)", "ωB97M-V": -1.01, "PBE0-D3(BJ)": -0.85, "r²SCAN-D4": -0.85, "B2GP-PLYP-D3(BJ)": -0.99, "CCSD(T)": -1.06}], "agreement": {"margin": 0.05, "all methods": {"on_each_member's_sign": {"agree": 15, "disagree": 0, "too_close_to_tell": 1}, "on_each_pair's_order": {"agree": 116, "disagree": 0, "too_close_to_tell": 4}}, "PBE0-D3(BJ) against ωB97M-V": {"on_each_member's_sign": {"agree": 16, "disagree": 0}, "on_each_pair's_order": {"agree": 118, "disagree": 0, "too_close_to_tell": 2}, "mean_difference": 0.131, "mean_absolute_difference_as_percent_of_the_mean_size": 13.6, "mean_absolute_difference_in_changes_between_members_as_percent_of_their_mean_size": 3.1}, "r²SCAN-D4 against ωB97M-V": {"on_each_member's_sign": {"agree": 16, "disagree": 0}, "on_each_pair's_order": {"agree": 117, "disagree": 0, "too_close_to_tell": 3}, "mean_difference": 0.161, "mean_absolute_difference_as_percent_of_the_mean_size": 16.7, "mean_absolute_difference_in_changes_between_members_as_percent_of_their_mean_size": 3.8}, "B2GP-PLYP-D3(BJ) against ωB97M-V": {"on_each_member's_sign": {"agree": 15, "disagree": 0, "too_close_to_tell": 1}, "on_each_pair's_order": {"agree": 117, "disagree": 0, "too_close_to_tell": 3}, "mean_difference": 0.0125, "mean_absolute_difference_as_percent_of_the_mean_size": 6.2, "mean_absolute_difference_in_changes_between_members_as_percent_of_their_mean_size": 6.6}, "CCSD(T) against ωB97M-V": {"on_each_member's_sign": {"agree": 12, "disagree": 0, "too_close_to_tell": 1}, "on_each_pair's_order": {"agree": 77, "disagree": 0, "too_close_to_tell": 1}, "mean_difference": -0.0146, "mean_absolute_difference_as_percent_of_the_mean_size": 2.9, "mean_absolute_difference_in_changes_between_members_as_percent_of_their_mean_size": 2.8}}}, {"quantity": "the threshold at 0 K of dissociative ionisation, in eV", "methods_and_checks": ["A threshold is the least energy that an electron has to bring for the parts at rest, with no barrier or resonance calculated, and a negative one means that the step gives out energy. Single points in PySCF, in a triple-zeta basis with diffuse functions (quadruple zeta for CCSD(T)), on ωB97X-D3(BJ) structures, with a shared spin–orbit shift and, unless the value is vertical, zero-point energy. A member may never have been made. Each ion has the lowest form that any start reached. Other isomers weren't searched for, and may lie lower. The check that follows covers only the members that are marked as within it. On 16 measured thresholds of dissociative ionisation (of halomethanes, three hydrides and three carbonyls), ωB97M-V is off by a mean of 0.25 eV (2.1%), which passes the limit of 3% that was set beforehand, as do its trends."], "members": [{"member": "e⁻ + SnH3 → SnH2⁺ (as loosely held pieces) + H + 2 e⁻ (X = H)", "note": "SnH2⁺ has 2 stretched or broken Sn–H bonds (2.47 Å) and 1 new H–H contact at a bonding distance (0.76 Å). Without the long bonds, its pieces are Sn (Hirshfeld charge +0.86) and H2 (Hirshfeld charge +0.14). So this value isn't comparable with an intact ion's.", "ωB97M-V": 9.75, "PBE0-D3(BJ)": 9.78, "r²SCAN-D4": 9.97, "B2GP-PLYP-D3(BJ)": 9.56, "CCSD(T)": 9.76}, {"member": "e⁻ + SnMe3 → SnMe2⁺ + CH3 + 2 e⁻ (X = Me)", "ωB97M-V": 9.32, "PBE0-D3(BJ)": 9.26, "r²SCAN-D4": 9.16, "B2GP-PLYP-D3(BJ)": 9.24, "CCSD(T)": 9.4}, {"member": "e⁻ + SnEt3 → SnEt2⁺ + C2H5 + 2 e⁻ (X = Et)", "ωB97M-V": 8.9, "PBE0-D3(BJ)": 8.77, "r²SCAN-D4": 8.67, "B2GP-PLYP-D3(BJ)": 8.82, "CCSD(T)": 9.02}, {"member": "e⁻ + Sn(vinyl)3 → Sn(vinyl)2⁺ + C2H3 + 2 e⁻ (X = vinyl, vinyl)", "ωB97M-V": 9.58, "PBE0-D3(BJ)": 9.47, "r²SCAN-D4": 9.38, "B2GP-PLYP-D3(BJ)": 9.54, "CCSD(T)": 9.7}, {"member": "e⁻ + Sn(SiH3)3 → Sn(SiH3)2⁺ (rearranged) + SiH3 + 2 e⁻ (X = SiH3, silyl)", "note": "Sn(SiH3)2⁺ has 1 new Si–Si contact at a bonding distance (2.35 Å). So this value isn't comparable with an intact ion's.", "ωB97M-V": 9.37, "PBE0-D3(BJ)": 9.31, "r²SCAN-D4": 9.28, "B2GP-PLYP-D3(BJ)": 9.35, "CCSD(T)": 9.39}, {"member": "e⁻ + SnF3 → SnF2⁺ + F + 2 e⁻ (X = F)", "ωB97M-V": 13.62, "PBE0-D3(BJ)": 13.51, "r²SCAN-D4": 13.67, "B2GP-PLYP-D3(BJ)": 13.61, "CCSD(T)": 13.72}, {"member": "e⁻ + SnCl3 → SnCl2⁺ + Cl + 2 e⁻ (X = Cl)", "ωB97M-V": 11.79, "PBE0-D3(BJ)": 11.76, "r²SCAN-D4": 11.83, "B2GP-PLYP-D3(BJ)": 11.71, "CCSD(T)": 11.77}, {"member": "e⁻ + SnBr3 → SnBr2⁺ + Br + 2 e⁻ (X = Br)", "ωB97M-V": 10.86, "PBE0-D3(BJ)": 10.92, "r²SCAN-D4": 11.0, "B2GP-PLYP-D3(BJ)": 10.87, "CCSD(T)": 10.89}, {"member": "e⁻ + SnI3 → SnI2⁺ (rearranged) + I + 2 e⁻ (X = I)", "note": "SnI2⁺ has 1 new I–I contact at a bonding distance (3.15 Å). So this value isn't comparable with an intact ion's.", "ωB97M-V": 9.7, "PBE0-D3(BJ)": 9.78, "r²SCAN-D4": 9.83, "B2GP-PLYP-D3(BJ)": 9.68, "CCSD(T)": 9.7}, {"member": "e⁻ + Sn(NH2)3 → Sn(NH2)2⁺ + NH2 + 2 e⁻ (X = NH2, amido)", "ωB97M-V": 9.71, "PBE0-D3(BJ)": 9.62, "r²SCAN-D4": 9.58, "B2GP-PLYP-D3(BJ)": 9.6, "CCSD(T)": 9.74}, {"member": "e⁻ + Sn(NMe2)3 → Sn(NMe2)2⁺ + NMe2 + 2 e⁻ (X = NMe2, dimethylamido)", "ωB97M-V": 7.9, "PBE0-D3(BJ)": 7.77, "r²SCAN-D4": 7.72, "B2GP-PLYP-D3(BJ)": 7.85}, {"member": "e⁻ + Sn(NEtMe)3 → Sn(NEtMe)2⁺ + NEtMe + 2 e⁻ (X = NEtMe, ethylmethylamido)", "ωB97M-V": 7.74, "PBE0-D3(BJ)": 7.61, "r²SCAN-D4": 7.55, "B2GP-PLYP-D3(BJ)": 7.69}, {"member": "e⁻ + Sn(OH)3 → Sn(OH)2⁺ + OH + 2 e⁻ (X = OH, hydroxo)", "ωB97M-V": 11.24, "PBE0-D3(BJ)": 11.1, "r²SCAN-D4": 11.14, "B2GP-PLYP-D3(BJ)": 11.2, "CCSD(T)": 11.34}, {"member": "e⁻ + Sn(OMe)3 → Sn(OMe)2⁺ (rearranged) + OCH3 + 2 e⁻ (X = OMe, methoxo)", "note": "Sn(OMe)2⁺ has 1 stretched or broken C–H bond (2.16 Å) and 1 new O–H contact at a bonding distance (0.98 Å). So this value isn't comparable with an intact ion's.", "ωB97M-V": 9.49, "PBE0-D3(BJ)": 9.38, "r²SCAN-D4": 9.5, "B2GP-PLYP-D3(BJ)": 9.49, "CCSD(T)": 9.68}, {"member": "e⁻ + Sn(OtBu)3 → Sn(OtBu)2⁺ + OtBu + 2 e⁻ (X = OtBu, tert-butoxo)", "ωB97M-V": 9.9, "PBE0-D3(BJ)": 9.67, "r²SCAN-D4": 9.71, "B2GP-PLYP-D3(BJ)": 9.98}, {"member": "e⁻ + Sn(SH)3 → Sn(SH)2⁺ + SH + 2 e⁻ (X = SH, sulfanyl)", "ωB97M-V": 10.06, "PBE0-D3(BJ)": 10.06, "r²SCAN-D4": 10.05, "B2GP-PLYP-D3(BJ)": 10.0, "CCSD(T)": 10.06}], "agreement": {"margin": 0.05, "all methods": {"on_each_member's_sign": {"agree": 16, "disagree": 0}, "on_each_pair's_order": {"agree": 107, "disagree": 4, "too_close_to_tell": 9}}, "PBE0-D3(BJ) against ωB97M-V": {"on_each_member's_sign": {"agree": 16, "disagree": 0}, "on_each_pair's_order": {"agree": 113, "disagree": 2, "too_close_to_tell": 5}, "mean_difference": -0.0725, "mean_absolute_difference_as_percent_of_the_mean_size": 0.9, "mean_absolute_difference_in_changes_between_members_as_percent_of_their_mean_size": 6.1}, "r²SCAN-D4 against ωB97M-V": {"on_each_member's_sign": {"agree": 16, "disagree": 0}, "on_each_pair's_order": {"agree": 113, "disagree": 3, "too_close_to_tell": 4}, "mean_difference": -0.0556, "mean_absolute_difference_as_percent_of_the_mean_size": 1.3, "mean_absolute_difference_in_changes_between_members_as_percent_of_their_mean_size": 10.6}, "B2GP-PLYP-D3(BJ) against ωB97M-V": {"on_each_member's_sign": {"agree": 16, "disagree": 0}, "on_each_pair's_order": {"agree": 113, "disagree": 0, "too_close_to_tell": 7}, "mean_difference": -0.0463, "mean_absolute_difference_as_percent_of_the_mean_size": 0.6, "mean_absolute_difference_in_changes_between_members_as_percent_of_their_mean_size": 4.2}, "CCSD(T) against ωB97M-V": {"on_each_member's_sign": {"agree": 13, "disagree": 0}, "on_each_pair's_order": {"agree": 70, "disagree": 0, "too_close_to_tell": 8}, "mean_difference": 0.06, "mean_absolute_difference_as_percent_of_the_mean_size": 0.6, "mean_absolute_difference_in_changes_between_members_as_percent_of_their_mean_size": 5.3}}}, {"quantity": "the threshold at 0 K of dissociative attachment, with the electron on what remains, in eV", "methods_and_checks": ["A threshold is the least energy that an electron has to bring for the parts at rest, with no barrier or resonance calculated, and a negative one means that the step gives out energy. Single points in PySCF, in a triple-zeta basis with diffuse functions (quadruple zeta for CCSD(T)), on ωB97X-D3(BJ) structures, with a shared spin–orbit shift and, unless the value is vertical, zero-point energy. A member may never have been made. Each ion has the lowest form that any start reached. Other isomers weren't searched for, and may lie lower. Thresholds of attachment aren't checked against measurements."], "members": [{"member": "e⁻ + SnH3 → SnH2⁻ + H (X = H)", "ωB97M-V": 0.9, "PBE0-D3(BJ)": 0.8, "r²SCAN-D4": 0.81, "B2GP-PLYP-D3(BJ)": 0.83, "CCSD(T)": 0.84}, {"member": "e⁻ + SnMe3 → SnMe2⁻ + CH3 (X = Me)", "ωB97M-V": 0.95, "PBE0-D3(BJ)": 0.91, "r²SCAN-D4": 0.72, "B2GP-PLYP-D3(BJ)": 0.87, "CCSD(T)": 0.87}, {"member": "e⁻ + SnEt3 → SnEt2⁻ + C2H5 (X = Et)", "ωB97M-V": 0.73, "PBE0-D3(BJ)": 0.66, "r²SCAN-D4": 0.48, "B2GP-PLYP-D3(BJ)": 0.67, "CCSD(T)": 0.69}, {"member": "e⁻ + Sn(vinyl)3 → Sn(vinyl)2⁻ + C2H3 (X = vinyl, vinyl)", "ωB97M-V": 0.83, "PBE0-D3(BJ)": 0.75, "r²SCAN-D4": 0.55, "B2GP-PLYP-D3(BJ)": 0.83, "CCSD(T)": 0.82}, {"member": "e⁻ + Sn(SiH3)3 → Sn(SiH3)2⁻ + SiH3 (X = SiH3, silyl)", "ωB97M-V": 0.09, "PBE0-D3(BJ)": 0.05, "r²SCAN-D4": -0.09, "B2GP-PLYP-D3(BJ)": 0.13, "CCSD(T)": 0.02}, {"member": "e⁻ + SnF3 → SnF2⁻ + F (X = F)", "ωB97M-V": 1.5, "PBE0-D3(BJ)": 1.44, "r²SCAN-D4": 1.63, "B2GP-PLYP-D3(BJ)": 1.43, "CCSD(T)": 1.51}, {"member": "e⁻ + SnCl3 → SnCl2⁻ + Cl (X = Cl)", "ωB97M-V": 0.25, "PBE0-D3(BJ)": 0.3, "r²SCAN-D4": 0.36, "B2GP-PLYP-D3(BJ)": 0.18, "CCSD(T)": 0.19}, {"member": "e⁻ + SnBr3 → SnBr2⁻ + Br (X = Br)", "ωB97M-V": -0.36, "PBE0-D3(BJ)": -0.19, "r²SCAN-D4": -0.13, "B2GP-PLYP-D3(BJ)": -0.29, "CCSD(T)": -0.36}, {"member": "e⁻ + SnI3 → SnI2⁻ + I (X = I)", "ωB97M-V": -0.99, "PBE0-D3(BJ)": -0.76, "r²SCAN-D4": -0.77, "B2GP-PLYP-D3(BJ)": -0.81, "CCSD(T)": -0.96}, {"member": "e⁻ + Sn(NH2)3 → Sn(NH2)2⁻ + NH2 (X = NH2, amido)", "ωB97M-V": 1.15, "PBE0-D3(BJ)": 1.12, "r²SCAN-D4": 1.09, "B2GP-PLYP-D3(BJ)": 1.11, "CCSD(T)": 1.1}, {"member": "e⁻ + Sn(NMe2)3 → Sn(NMe2)2⁻ + NMe2 (X = NMe2, dimethylamido)", "ωB97M-V": 0.32, "PBE0-D3(BJ)": 0.31, "r²SCAN-D4": 0.28, "B2GP-PLYP-D3(BJ)": 0.39}, {"member": "e⁻ + Sn(NEtMe)3 → Sn(NEtMe)2⁻ + NEtMe (X = NEtMe, ethylmethylamido)", "ωB97M-V": 0.29, "PBE0-D3(BJ)": 0.26, "r²SCAN-D4": 0.21, "B2GP-PLYP-D3(BJ)": 0.35}, {"member": "e⁻ + Sn(OH)3 → Sn(OH)2⁻ + OH (X = OH, hydroxo)", "ωB97M-V": 1.25, "PBE0-D3(BJ)": 1.21, "r²SCAN-D4": 1.27, "B2GP-PLYP-D3(BJ)": 1.22, "CCSD(T)": 1.25}, {"member": "e⁻ + Sn(OMe)3 → Sn(OMe)2⁻ + OCH3 (X = OMe, methoxo)", "ωB97M-V": 0.46, "PBE0-D3(BJ)": 0.4, "r²SCAN-D4": 0.47, "B2GP-PLYP-D3(BJ)": 0.53, "CCSD(T)": 0.56}, {"member": "e⁻ + Sn(OtBu)3 → Sn(OtBu)2⁻ + OtBu (X = OtBu, tert-butoxo)", "ωB97M-V": 0.78, "PBE0-D3(BJ)": 0.67, "r²SCAN-D4": 0.73, "B2GP-PLYP-D3(BJ)": 0.85}, {"member": "e⁻ + Sn(SH)3 → Sn(SH)2⁻ + SH (X = SH, sulfanyl)", "ωB97M-V": 0.09, "PBE0-D3(BJ)": 0.16, "r²SCAN-D4": 0.14, "B2GP-PLYP-D3(BJ)": 0.08, "CCSD(T)": 0.03}], "agreement": {"margin": 0.05, "all methods": {"on_each_member's_sign": {"agree": 14, "disagree": 1, "too_close_to_tell": 1}, "on_each_pair's_order": {"agree": 106, "disagree": 4, "too_close_to_tell": 10}}, "PBE0-D3(BJ) against ωB97M-V": {"on_each_member's_sign": {"agree": 15, "disagree": 0, "too_close_to_tell": 1}, "on_each_pair's_order": {"agree": 112, "disagree": 0, "too_close_to_tell": 8}, "mean_difference": -0.00937, "mean_absolute_difference_as_percent_of_the_mean_size": 10.9, "mean_absolute_difference_in_changes_between_members_as_percent_of_their_mean_size": 13.7}, "r²SCAN-D4 against ωB97M-V": {"on_each_member's_sign": {"agree": 15, "disagree": 1}, "on_each_pair's_order": {"agree": 110, "disagree": 1, "too_close_to_tell": 9}, "mean_difference": -0.0306, "mean_absolute_difference_as_percent_of_the_mean_size": 18.6, "mean_absolute_difference_in_changes_between_members_as_percent_of_their_mean_size": 25.4}, "B2GP-PLYP-D3(BJ) against ωB97M-V": {"on_each_member's_sign": {"agree": 16, "disagree": 0}, "on_each_pair's_order": {"agree": 109, "disagree": 0, "too_close_to_tell": 11}, "mean_difference": 0.00813, "mean_absolute_difference_as_percent_of_the_mean_size": 9.0, "mean_absolute_difference_in_changes_between_members_as_percent_of_their_mean_size": 11.7}, "CCSD(T) against ωB97M-V": {"on_each_member's_sign": {"agree": 11, "disagree": 0, "too_close_to_tell": 2}, "on_each_pair's_order": {"agree": 74, "disagree": 0, "too_close_to_tell": 4}, "mean_difference": -0.0223, "mean_absolute_difference_as_percent_of_the_mean_size": 6.0, "mean_absolute_difference_in_changes_between_members_as_percent_of_their_mean_size": 7.0}}}]}